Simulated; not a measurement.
{"formula": "TiVIrAl", "space_group": "F-43m", "property": "band gap and magnetic moments under pressure", "method": {"name": "r²SCAN, from cells of slightly less and more volume with the shape and atoms relaxed, at 0 K", "program": "dft", "known_error": "In our tests of r²SCAN on nine mostly stiff crystals without moments, the gap's dE/d ln V was on average 1.0 eV from the measured one and its dE/dP 7 meV per GPa, though a soft crystal's error per GPa can be many times that, and those tests say nothing of a magnet's slopes."}, "notes": ["The slopes leave out spin–orbit coupling, which can change them.", "The remaining notes are on the crystal's structure and ground state.", "In an intermetallic compound, boride, carbide or silicide of a transition metal, the gap in r²SCAN can be too wide as well as too narrow.", "r²SCAN can choose the wrong magnetic order, or give one to a crystal that really has none."], "structure": {"cell": {"a": 6.149}, "sites": [["Ti", "4a", 0, 0, 0], ["V", "4c", 0.25, 0.25, 0.25], ["Ir", "4d", 0.75, 0.75, 0.75], ["Al", "4b", 0.5, 0.5, 0.5]], "relaxed_in": "r²SCAN", "starting_structure": "a calculated one from the Open Quantum Materials Database"}, "values": {"gap_slope_with_pressure_meV_per_GPa": -8.2, "gap_slope_with_log_volume_eV": 1.57, "least_direct_gap_slope_with_log_volume_eV": 1.59, "log_moment_slope_with_log_volume": 0.28, "hydrostatic_bulk_modulus_GPa": 193}, "ground_state": {"method": "r²SCAN", "program": "dft", "energy_above_hull_meV_per_atom": 0, "band_gap_eV": 0.35, "band_gap_with_spin_orbit_eV": 0.33, "magnetic_order": "ferromagnetic"}, "notes_on_the_results": {"notes": ["With 1% less and more volume (steps of 0.01 in ln V), and the shape and atoms relaxed, in the same magnetic order, the pressure changes by +1.97 and −1.89 GPa, which is a bulk modulus of 193 GPa.", "The r²SCAN gap changes by −16 meV when squeezed and by +16 meV when stretched, so dE/d ln V is 1.57 eV and dE/dP is −8.2 meV per GPa.", "The least direct gap changes by −16 meV when squeezed and by +16 meV when stretched, so its dE/d ln V is 1.59 eV and its dE/dP is −8.2 meV per GPa.", "The integral of the spin density's size, which is 0.83 μB per atom, changes by −0.28% when squeezed and by +0.29% when stretched, so d ln m/d ln V is 0.28. The net moment doesn't change."]}, "run_times": {"this_property": ["r²SCAN relaxation in a fixed cell, 3 runs (4 atoms, 9×9×9 k-mesh, spin-polarised, 1 step): 9 to 19 s each on 4 vCPUs, summing to 37 s.", "r²SCAN single point with band energies, 3 runs (4 atoms, 9×9×9 k-mesh, bands at 35 k-points, spin-polarised): 11 to 12 s each on 4 vCPUs (AMD EPYC), summing to 35 s.", "Together these used 4.8 vCPU-minutes."]}}